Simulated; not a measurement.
{"formula": "LiTlSnBr6", "space_group": "P-31c", "property": "refractive index and optical absorption", "method": {"name": "r²SCAN+rVV10 by independent particles, moved to HSE06's gap, without excitons, local fields, phonons or spin–orbit coupling", "program": "dft", "known_error": "In our tests on 54 crystals with direct gaps over 1.2 eV, it missed the refractive index measured below the gap by 3% on average, while Abbe numbers were about a quarter too high, and absorption near the edge was often only half the measured."}, "notes": ["If p, d or f levels of Tl form a band edge, spin–orbit coupling mixes them, which can brighten a weak or forbidden transition, though not one that parity forbids.", "The onsets share the error of HSE06's gap. In our tests on 31 oxides and halides of Zn, Cd, Ga, In, Ge, Sn or Sb, HSE06's gap was nearly always narrower than the measured one, by 0.55 eV on average.", "In our tests on five halides of Tl or Pb, HSE06's gap with the coupling was 0.4 to 1.0 eV narrower than the measured one.", "Coordinates of k are in the reciprocal axes of the conventional cell.", "The remaining notes are on the crystal's structure and ground state.", "Without spin–orbit coupling, the gap in r²SCAN+rVV10 of a halide of Tl or Pb is typically about 10% too narrow."], "structure": {"cell": {"a": 6.912, "c": 14.061}, "sites": [["Li", "2c", "1/3", "2/3", 0.25], ["Tl", "2b", 0, 0, 0], ["Sn", "2d", "2/3", "1/3", 0.25], ["Br", "12i", 0.0095, 0.3739, 0.6415]], "relaxed_in": "r²SCAN+rVV10", "starting_structure": "a calculated one from the Alexandria database"}, "values": {"refractive_index_at_long_wavelengths": 2.02, "electronic_permittivity": 4.09, "refractive_index_at_589_nm": 2.18, "refractive_index_at_589_nm_by_polarisation": {"across c": 2.17, "along c": 2.21}, "birefringence_at_long_wavelengths": 0.017, "birefringence_at_589_nm": 0.039, "abbe_number": null, "onset_of_direct_absorption_at_1_per_μm_eV": 2.36, "onset_above_band_gap_eV": 0.16, "onset_of_direct_absorption_at_10_per_μm_eV": 2.58, "direct_absorption_at_589_nm_per_μm": 0, "efficiency_of_an_ideal_solar_cell_0.5_μm_thick_by_direct_absorption_percent": 14.0}, "ground_state": {"method": "r²SCAN+rVV10", "program": "dft", "energy_above_hull_meV_per_atom": 51, "magnetic_order": "none"}, "notes_on_the_results": {"notes": ["Every transition is moved up by 0.53 eV, which makes the least direct gap 2.34 eV, as in HSE06. The band gap in HSE06 is 2.20 eV, and without phonons nothing is absorbed between the two.", "The transition across r²SCAN+rVV10's least direct gap, at a point near k = (0.33, 0.33, 0.34), is weak: its Kane energy 2|p|²/m is 0.25 eV, as a mean over polarisations (0.38 across c and 0.00 along c). That is summed over the 2 transitions within about 0.03 eV of the lowest. The first transition at that point whose mean Kane energy is 1 eV or more lies 2.81 eV higher.", "The polarisations' onsets lie close together: their spread, from where one reaches 1 per μm to where all do, is 0.04 eV.", "Up to 9 eV, the mean ε₂, smoothed by 0.1 eV, has peaks of 1.5 at 2.6 eV, 1.7 at 3.4 eV and 7.8 at 6.2 eV.", "The mean index rises by 0.2149 from 656 to 486 nm, for an Abbe number of 5.5, which doesn't count, since the crystal absorbs at or near those wavelengths.", "Sunlight (AM1.5G) offers 10.6 mA/cm² above the band gap of 2.20 eV, of which a film 500 nm thick on a mirror, with no reflection at its front, absorbs 8.0 by direct transitions. With only the radiative loss of a perfect absorber with that gap, a film's efficiency would be 14.0%."]}, "run_times": {"this_property": ["HSE06 single point with band energies (18 atoms, 32 k-points, bands at 1 k-point): 31 s on 32 vCPUs (Intel Xeon).", "r²SCAN+rVV10 single point with independent-particle optics (18 atoms, 32 k-points, 173 bands, k·p interpolation between the k-points): 1.9 min on 4 vCPUs (Intel Xeon).", "r²SCAN+rVV10 single point with independent-particle optics (18 atoms, 32 k-points, 1 k-point for the optics, 36 empty bands): 49 s on 4 vCPUs (Intel Xeon).", "Together these used 27 vCPU-minutes."]}}